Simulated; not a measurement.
{"series": "Core levels of the products of the adsorption of trimethylsilyl compounds, Me3SiX, on bare Co(0001)", "what_changes": "the group X", "about": "These values are gathered from the members' own records, and the series may have further members that aren't given here. A pair of members is compared in the methods that have both. The methods disagree on it if two put it in opposite orders, each by more than any stated margin, and it's otherwise too close to tell if one is within that margin. Signs are counted likewise. A percentage is null where the mean size is within the margin. Agreement between methods doesn't show that they're right.", "quantities": [{"quantity": "Si 2p3/2 binding energy from the Fermi level, in eV", "methods_and_checks": ["Plane-wave PAW DFT in VASP 6.6.1, as the difference of total energies with and without a core hole, corrected on a surface for the hole's periodic images. Each functional takes the same structure, which r²SCAN+rVV10 in our DFT code relaxed, mostly from a learned potential's proposal. Each element's binding energies are tied to one measured line, so the functionals' agreement on their size shows little, and it's their changes between members that test them. The runs have a frozen core, and on our test molecules r²SCAN's 2p shifts of Al, Si, P and S were on average 6 to 7% larger than all-electron PySCF's, by up to 0.6 eV, and some metals' were off by as large a share or more. A small shift whose initial- and final-state parts nearly cancel can be off by a larger one. A member with unlike atoms of an element gives the sort that its note names. Unless the quantity names an element, that atom can be of another element from one member to the next, as the one that binds comes first. Outside metals each face has its own zero, its vacuum level, so a change of binding energy between faces includes that of their potentials, and spectra wouldn't show it as it stands. Members can differ in their site and coverage, and their own records have the known errors."], "members": [{"member": "SiHMe3", "note": "2p3/2 of Si in C3H9Si, bonded to 3 C, and to 3 Co of the surface; its sort is unchecked against measurements", "r²SCAN": 99.37, "RPBE": 99.46, "PBEsol": 99.48}, {"member": "SiMe3Cl", "note": "2p3/2 of Si in C2H6Si, bonded to 2 C, and to 3 Co of the surface; its sort is unchecked against measurements", "r²SCAN": 99.16, "RPBE": 99.23, "PBEsol": 99.35}, {"member": "SiMe3(NHSiMe3)", "note": "2p3/2 of Si in C5H16NSi2, bonded to N and 2 C, and to Co of the surface; its sort is unchecked against measurements", "r²SCAN": 99.8, "RPBE": 99.91, "PBEsol": 99.93}], "agreement": {"margin": 0.1, "all methods": {"on_each_member's_sign": {"agree": 3, "disagree": 0}, "on_each_pair's_order": {"agree": 3, "disagree": 0}}, "RPBE against r²SCAN": {"on_each_member's_sign": {"agree": 3, "disagree": 0}, "on_each_pair's_order": {"agree": 3, "disagree": 0}, "mean_difference": 0.09, "mean_absolute_difference_as_percent_of_the_mean_size": 0.1, "mean_absolute_difference_in_changes_between_members_as_percent_of_their_mean_size": 6.2}, "PBEsol against r²SCAN": {"on_each_member's_sign": {"agree": 3, "disagree": 0}, "on_each_pair's_order": {"agree": 3, "disagree": 0}, "mean_difference": 0.143, "mean_absolute_difference_as_percent_of_the_mean_size": 0.1, "mean_absolute_difference_in_changes_between_members_as_percent_of_their_mean_size": 12.5}}}, {"quantity": "shift of the named atom's line from the free molecule's, in eV", "methods_and_checks": ["Plane-wave PAW DFT in VASP 6.6.1, as the difference of total energies with and without a core hole, corrected on a surface for the hole's periodic images. Each functional takes the same structure, which r²SCAN+rVV10 in our DFT code relaxed, mostly from a learned potential's proposal. Each element's binding energies are tied to one measured line, so the functionals' agreement on their size shows little, and it's their changes between members that test them. The runs have a frozen core, and on our test molecules r²SCAN's 2p shifts of Al, Si, P and S were on average 6 to 7% larger than all-electron PySCF's, by up to 0.6 eV, and some metals' were off by as large a share or more. A small shift whose initial- and final-state parts nearly cancel can be off by a larger one. A member with unlike atoms of an element gives the sort that its note names. Unless the quantity names an element, that atom can be of another element from one member to the next, as the one that binds comes first. Outside metals each face has its own zero, its vacuum level, so a change of binding energy between faces includes that of their potentials, and spectra wouldn't show it as it stands. Members can differ in their site and coverage, and their own records have the known errors."], "members": [{"member": "SiHMe3", "note": "2p3/2 of Si in C3H9Si, bonded to 3 C, and to 3 Co of the surface; counted from free SiHMe3's Si bonded to H and 3 C; its sort is unchecked against measurements", "r²SCAN": -1.58, "RPBE": -1.68, "PBEsol": -1.41}, {"member": "SiMe3Cl", "note": "2p3/2 of Si in C2H6Si, bonded to 2 C, and to 3 Co of the surface; counted from free SiMe3Cl's Si bonded to 3 C and Cl; its sort is unchecked against measurements", "r²SCAN": -2.74, "RPBE": -2.8, "PBEsol": -2.44}, {"member": "SiMe3(NHSiMe3)", "note": "2p3/2 of Si in C5H16NSi2, bonded to N and 2 C, and to Co of the surface; counted from free SiMe3(NHSiMe3)'s Si bonded to N and 3 C; its sort is unchecked against measurements", "r²SCAN": -1.08, "RPBE": -1.11, "PBEsol": -0.85}], "agreement": {"margin": 0.1, "all methods": {"on_each_member's_sign": {"agree": 3, "disagree": 0}, "on_each_pair's_order": {"agree": 3, "disagree": 0}}, "RPBE against r²SCAN": {"on_each_member's_sign": {"agree": 3, "disagree": 0}, "on_each_pair's_order": {"agree": 3, "disagree": 0}, "mean_difference": -0.0633, "mean_absolute_difference_as_percent_of_the_mean_size": 3.5, "mean_absolute_difference_in_changes_between_members_as_percent_of_their_mean_size": 4.2}, "PBEsol against r²SCAN": {"on_each_member's_sign": {"agree": 3, "disagree": 0}, "on_each_pair's_order": {"agree": 3, "disagree": 0}, "mean_difference": 0.233, "mean_absolute_difference_as_percent_of_the_mean_size": 13.0, "mean_absolute_difference_in_changes_between_members_as_percent_of_their_mean_size": 7.8}}}, {"quantity": "C 1s binding energy from the Fermi level, in eV", "methods_and_checks": ["Plane-wave PAW DFT in VASP 6.6.1, as the difference of total energies with and without a core hole, corrected on a surface for the hole's periodic images. Each functional takes the same structure, which r²SCAN+rVV10 in our DFT code relaxed, mostly from a learned potential's proposal. Each element's binding energies are tied to one measured line, so the functionals' agreement on their size shows little, and it's their changes between members that test them. The runs have a frozen core, and on our test molecules r²SCAN's 2p shifts of Al, Si, P and S were on average 6 to 7% larger than all-electron PySCF's, by up to 0.6 eV, and some metals' were off by as large a share or more. A small shift whose initial- and final-state parts nearly cancel can be off by a larger one. A member with unlike atoms of an element gives the sort that its note names. Unless the quantity names an element, that atom can be of another element from one member to the next, as the one that binds comes first. Outside metals each face has its own zero, its vacuum level, so a change of binding energy between faces includes that of their potentials, and spectra wouldn't show it as it stands. Members can differ in their site and coverage, and their own records have the known errors."], "members": [{"member": "SiHMe3", "note": "1s of C in C3H9Si, bonded to 3 H and Si; its sort is unchecked against measurements", "r²SCAN": 283.4, "RPBE": 283.47, "PBEsol": 283.41}, {"member": "SiMe3Cl", "note": "1s of C in CH3, bonded to 3 H, and to 3 Co of the surface; its sort is unchecked against measurements", "r²SCAN": 283.83, "RPBE": 283.94, "PBEsol": 283.99}, {"member": "SiMe3(NHSiMe3)", "note": "1s of C in CH3, bonded to 3 H, and to 3 Co of the surface; its sort is unchecked against measurements", "r²SCAN": 283.76, "RPBE": 283.93, "PBEsol": 283.97}], "agreement": {"margin": 0.1, "all methods": {"on_each_member's_sign": {"agree": 3, "disagree": 0}, "on_each_pair's_order": {"agree": 2, "disagree": 0, "too_close_to_tell": 1}}, "RPBE against r²SCAN": {"on_each_member's_sign": {"agree": 3, "disagree": 0}, "on_each_pair's_order": {"agree": 2, "disagree": 0, "too_close_to_tell": 1}, "mean_difference": 0.117, "mean_absolute_difference_as_percent_of_the_mean_size": 0.0, "mean_absolute_difference_in_changes_between_members_as_percent_of_their_mean_size": 23.3}, "PBEsol against r²SCAN": {"on_each_member's_sign": {"agree": 3, "disagree": 0}, "on_each_pair's_order": {"agree": 2, "disagree": 0, "too_close_to_tell": 1}, "mean_difference": 0.127, "mean_absolute_difference_as_percent_of_the_mean_size": 0.0, "mean_absolute_difference_in_changes_between_members_as_percent_of_their_mean_size": 46.5}}}, {"quantity": "shift from the substrate's own line, of a surface atom that the species has changed, in eV", "methods_and_checks": ["Plane-wave PAW DFT in VASP 6.6.1, as the difference of total energies with and without a core hole, corrected on a surface for the hole's periodic images. Each functional takes the same structure, which r²SCAN+rVV10 in our DFT code relaxed, mostly from a learned potential's proposal. Each element's binding energies are tied to one measured line, so the functionals' agreement on their size shows little, and it's their changes between members that test them. The runs have a frozen core, and on our test molecules r²SCAN's 2p shifts of Al, Si, P and S were on average 6 to 7% larger than all-electron PySCF's, by up to 0.6 eV, and some metals' were off by as large a share or more. A small shift whose initial- and final-state parts nearly cancel can be off by a larger one. A member with unlike atoms of an element gives the sort that its note names. Unless the quantity names an element, that atom can be of another element from one member to the next, as the one that binds comes first. Outside metals each face has its own zero, its vacuum level, so a change of binding energy between faces includes that of their potentials, and spectra wouldn't show it as it stands. Members can differ in their site and coverage, and their own records have the known errors."], "members": [{"member": "SiHMe3", "note": "2p3/2 of surface Co bonded to 9 Co, and to Si of the species; its own record has a doubt; its sort is unchecked against measurements", "r²SCAN": -0.12, "RPBE": -0.17, "PBEsol": -0.19}, {"member": "SiMe3Cl", "note": "2p3/2 of surface Co bonded to 9 Co, and to C of the species; its own record has a doubt; its sort is unchecked against measurements", "r²SCAN": -0.05, "RPBE": -0.13, "PBEsol": -0.14}, {"member": "SiMe3(NHSiMe3)", "note": "2p3/2 of surface Co bonded to 9 Co, and to N of the species; its own record has a doubt; its sort is unchecked against measurements", "r²SCAN": -0.12, "RPBE": -0.13, "PBEsol": -0.13}], "agreement": {"margin": 0.1, "all methods": {"on_each_member's_sign": {"agree": 2, "disagree": 0, "too_close_to_tell": 1}, "on_each_pair's_order": {"agree": 0, "disagree": 0, "too_close_to_tell": 3}}, "RPBE against r²SCAN": {"on_each_member's_sign": {"agree": 2, "disagree": 0, "too_close_to_tell": 1}, "on_each_pair's_order": {"agree": 0, "disagree": 0, "too_close_to_tell": 3}, "mean_difference": -0.0467, "mean_absolute_difference_as_percent_of_the_mean_size": null, "mean_absolute_difference_in_changes_between_members_as_percent_of_their_mean_size": null}, "PBEsol against r²SCAN": {"on_each_member's_sign": {"agree": 2, "disagree": 0, "too_close_to_tell": 1}, "on_each_pair's_order": {"agree": 0, "disagree": 0, "too_close_to_tell": 3}, "mean_difference": -0.0567, "mean_absolute_difference_as_percent_of_the_mean_size": null, "mean_absolute_difference_in_changes_between_members_as_percent_of_their_mean_size": null}}}]}